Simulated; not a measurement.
{"formula": "Pd8Sn2Sb", "space_group": "Immm", "property": "orbital make-up of the electronic states", "method": {"name": "r²SCAN, with Löwdin's projections of the states", "program": "our DFT code", "known_error": "In our tests on 61 crystals, our DFT code and VASP agreed within 0.05 eV on a centre and 1 point on a share nine times in ten, but another choice of orbitals often changes a share by 10 to 60% of itself, and typically moves a centre by 0.1 eV, or by 0.3 for an early metal's d and 0.7 for a metal's p."}, "notes": ["Our DFT code projects the states on free atoms' orbitals, made orthogonal by Löwdin's method, and our own script averages over energy, so counts and shares are approximate.", "A shell's centre is the mean energy of the middle 80% of its filled states, over all its element's atoms, and its marks are the means around their 10% and 90% points. Its count includes its share of the bonds, so a formally empty shell has one too.", "Energies are from the Fermi level, and states are counted down to −12 eV, or −17 for Sn 5s, Sn 5p, Sb 5s and Sb 5p. A shell may have gaps between its marks, so its centre is a mean and needn't be a level. Weight in a distant band can pull a mark far out, and the centre too.", "Densities of states are of both spins, and are converged to about 5%, except beside narrow peaks and in dips. Those at the Fermi level are averaged over about 0.1 eV, so beside a steep edge they take in its tail.", "The rest of the states lies in shells that aren't named, such as most elements' outer s, or in no orbital, as between the atoms. Most metals' empty p shells aren't projected on, so their neighbours' counts and shares take in part of that weight.", "These states are calculated without spin–orbit coupling, which would split Sb 5p and Sn 5p."], "structure": {"cell": {"a": 4.136, "b": 7.384, "c": 12.146}, "sites": [["Pd", "4g", 0, 0.2921, 0], ["Pd", "4i", 0, 0, 0.1527], ["Pd", "8l", 0, 0.2355, 0.3382], ["Sn", "4j", 0.5, 0, 0.3212], ["Sb", "2b", 0, 0.5, 0.5]], "relaxed_in": "r²SCAN", "starting_structure": "a calculated one from the Alexandria database"}, "values": {"filled_shells": {"Pd 4d": {"electrons_per_atom": 9.4, "centre_eV": -3.02, "lower_mark_eV": -5.0, "upper_mark_eV": -1.4}, "Sn 5s": {"electrons_per_atom": 1.3, "centre_eV": -8.25, "lower_mark_eV": -9.4, "upper_mark_eV": -2.2}, "Sn 5p": {"electrons_per_atom": 2.6, "centre_eV": -3.93, "lower_mark_eV": -5.9, "upper_mark_eV": -0.9}, "Sb 5s": {"electrons_per_atom": 1.6, "centre_eV": -10.31, "lower_mark_eV": -11.4, "upper_mark_eV": -3.0}, "Sb 5p": {"electrons_per_atom": 3.2, "centre_eV": -4.62, "lower_mark_eV": -6.2, "upper_mark_eV": -0.8}}, "states_at_the_fermi_level_per_eV_per_atom": 0.39, "mean_states_per_eV_per_atom_in_ranges_from_the_fermi_level": {"−1.5 to 0 eV": 0.66, "−0.3 to 0 eV": 0.34, "0 to 0.3 eV": 0.41, "0 to 1.5 eV": 0.36}, "shares_at_the_fermi_level_percent": {"Pd 4d": 52, "Sb 5p": 16, "Sn 5p": 16, "Sn 5s": 3, "Sb 5s": 1, "the rest": 11}, "states_at_the_fermi_level_per_eV_per_atom_of_its_element": {"Pd 4d": 0.27, "Sn 5s": 0.066, "Sn 5p": 0.34, "Sb 5s": 0.056, "Sb 5p": 0.69}}, "ground_state": {"method": "r²SCAN", "program": "our DFT code", "energy_above_hull_meV_per_atom": 39, "magnetic_order": "none"}, "notes_on_the_results": {"notes": ["Within 1.5 eV of the Fermi level the density of states, per eV and atom and averaged over about 0.1 eV, is highest (1.19) at the lower end of that range. Within 1.5 eV of the Fermi level it is lowest (0.30) at −0.35 eV."]}, "run_times": {"this_property": ["Our DFT code, r²SCAN single point with density of states (11 atoms, 9×9×9 k-mesh, 17×17×17 k-mesh for the density of states): 2.1 min on 16 vCPUs (Intel Xeon)."]}}